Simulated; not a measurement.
{"formula": "Hf4Zn2CN", "space_group": "P-3m1", "property": "plasma frequency and Fermi velocity", "method": {"name": "r²SCAN", "program": "The DFT code and BoltzTraP2 26.3.1", "known_error": "In our tests on 28 metals, its plasma frequencies missed the measured ones by 13% in the median and were mostly too high, most of all in the magnets Fe and FeSn, at 1.7 and 2.6 times the measured."}, "notes": ["BoltzTraP2 interpolated the bands from 515 irreducible k-points. The sums over the Fermi surface are at 300 K, without spin–orbit coupling. The plasma frequency is Drude's, unscreened. All electrons are taken to have one mean free path λ, which isn't calculated. Correlations that make electrons heavier are left out."], "values": {"plasma_frequency_eV": 4.17, "rms_fermi_velocity_1e5_m_per_s": 4.83, "resistivity_times_mean_free_path_1e-16_ohm_m2": 14.5, "lowest_plasma_frequency_eV": 1.83, "highest_plasma_frequency_eV": 4.94, "resistivity_times_mean_free_path_along_best_axis_1e-16_ohm_m2": 10.6, "resistivity_times_mean_free_path_along_worst_axis_1e-16_ohm_m2": 57.8}, "structure": {"cell": {"a": 3.242, "c": 13.985}, "sites": [["Hf", "2d", "1/3", "2/3", 0.0902], ["Hf", "2d", "1/3", "2/3", 0.4119], ["Zn", "2d", "1/3", "2/3", 0.7473], ["C", "1a", 0, 0, 0], ["N", "1b", 0, 0, 0.5]], "relaxed_in": "r²SCAN", "starting_structure": "a calculated one from the Open Quantum Materials Database"}, "ground_state": {"method": "r²SCAN", "program": "dft", "energy_above_hull_meV_per_atom": 116, "magnetic_order": "none"}, "notes_on_the_results": {"notes": ["The plasma frequency is 4.94 eV in the ab plane and 1.83 along c, with a root mean square of 4.17. On their own k-mesh, these sums have 0.45 states per eV and atom at the Fermi level.", "The resistivity times λ is 10.6 × 10⁻¹⁶ Ω m² in the ab plane and 57.8 along c, with a harmonic mean of 14.5."]}, "run_times": {"this_property": ["r²SCAN single point with band energies (8 atoms, 432 k-points, bands at 88 k-points): 25 s on 4 vCPUs (Intel Xeon).", "r²SCAN single point with band energies, 4 runs (8 atoms, 432 k-points): from 8 s (bands at 320 k-points) to 34 s (bands at 515 k-points) on 16 vCPUs (AMD EPYC), summing to 64 s.", "BoltzTraP2, band interpolation and Boltzmann transport, 3 runs (8 atoms, 5 bands): from 5 s (88 irreducible k-points) to 5 s (515 irreducible k-points) on 4 vCPUs, summing to 15 s.", "Together these used 20 vCPU-minutes."]}}